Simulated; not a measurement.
{"formula": "W3MoTe2Se2S4", "space_group": "P3m1", "property": "plasma frequency and Fermi velocity", "method": {"name": "r²SCAN+rVV10", "program": "The DFT code and BoltzTraP2 26.3.1", "known_error": "In our tests on 28 metals, its plasma frequencies missed the measured ones by 13% in the median and were mostly too high, most of all in the magnets Fe and FeSn, at 1.7 and 2.6 times the measured."}, "notes": ["BoltzTraP2 interpolated the bands from 305 irreducible k-points. The sums over the Fermi surface are at 300 K, without spin–orbit coupling. The plasma frequency is Drude's, unscreened. All electrons are taken to have one mean free path λ, which isn't calculated. Correlations that make electrons heavier are left out."], "caution": "Some of these results are doubtful; see the notes after them.", "values": {"plasma_frequency_eV": 0.54, "rms_fermi_velocity_1e5_m_per_s": 1.91, "resistivity_times_mean_free_path_1e-16_ohm_m2": 354, "lowest_plasma_frequency_eV": 0.0, "highest_plasma_frequency_eV": 0.66, "resistivity_times_mean_free_path_along_best_axis_1e-16_ohm_m2": 236, "resistivity_times_mean_free_path_along_worst_axis_1e-16_ohm_m2": null}, "structure": {"cell": {"a": 3.287, "c": 26.198}, "sites": [["W", "1a", 0, 0, 0], ["W", "1a", 0, 0, 0.4906], ["W", "1b", "1/3", "2/3", 0.7336], ["Mo", "1b", "1/3", "2/3", 0.2562], ["Te", "1b", "1/3", "2/3", 0.0728], ["Te", "1b", "1/3", "2/3", 0.9272], ["Se", "1a", 0, 0, 0.6699], ["Se", "1a", 0, 0, 0.7974], ["S", "1a", 0, 0, 0.1981], ["S", "1a", 0, 0, 0.3142], ["S", "1b", "1/3", "2/3", 0.4324], ["S", "1b", "1/3", "2/3", 0.5488]], "relaxed_in": "r²SCAN+rVV10", "starting_structure": "a calculated one from the Alexandria database"}, "ground_state": {"method": "r²SCAN+rVV10", "program": "dft", "energy_above_hull_meV_per_atom": 95, "magnetic_order": "none"}, "notes_on_the_results": {"notes": ["The plasma frequency is 0.66 eV in the ab plane and 0.00 along c, with a root mean square of 0.54. On their own k-mesh, these sums have 0.063 states per eV and atom at the Fermi level.", "The resistivity times λ is 236 × 10⁻¹⁶ Ω m² in the ab plane and over 100000 along c, with a harmonic mean of 354. A product of over 999 isn't given as a value, since it is only rough, and the k-mesh's noise can make it far too low.", "A plasma frequency under 0.2 eV may be mostly the k-mesh's noise.", "In this method it has few carriers, whose number rests on a slight overlap of the bands, so these figures are only rough.", "The remaining notes are on the crystal's structure and ground state.", "Another structure of this formula, one from the Materials Project in space group P3m1 too but with its atoms arranged differently, lies 35 meV per atom below the crystal.", "The ground state's bands, in r²SCAN+rVV10, touch or overlap only slightly, and that functional can close a real gap.", "Spin–orbit coupling takes the ground state's density of states at the Fermi level from 0.06 to 0.08 per eV per atom."]}, "run_times": {"this_property": ["r²SCAN+rVV10 single point with band energies, 5 runs (12 atoms, 225 k-points): from 7 s (bands at 96 k-points) to 75 s (bands at 320 k-points) on 16 vCPUs, summing to 3.0 min.", "BoltzTraP2, band interpolation and Boltzmann transport, 3 runs (12 atoms, 5 bands): from 1 s (48 irreducible k-points) to 2 s (305 irreducible k-points) on 4 vCPUs (AMD EPYC), summing to 4 s.", "Together these used 49 vCPU-minutes."]}}